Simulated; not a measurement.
{"formula": "CuNiSbS3", "space_group": "P2_12_12_1", "property": "Bader charges", "method": {"name": "r²SCAN, with Bader's analysis of the density", "program": "our DFT code", "known_error": "In our tests on over 100 crystals, our DFT code's and VASP's mean charges of an element differed by 0.01 e in the median, and by about 0.3 e at most, in perchlorates, where our DFT code's match a calculation with all the electrons."}, "notes": ["Sites are numbered by element in the order of the structure's list, and are given only where an element's atoms differ by 0.05 e or more.", "A Bader charge is not an oxidation state: in a salt it's usually smaller, and in an alloy it also counts how the atoms share the space.", "Our own script averages the atoms' charges, and gives any maximum of the density on a bond between two like atoms of a non-metal or metalloid to those atoms.", "The values leave out spin–orbit coupling.", "The remaining notes are on the crystal's structure and ground state.", "r²SCAN puts Cu's and Ag's filled d levels too high, so such a compound's gap is typically 0.6 to 1.1 eV too narrow, and can close."], "values": {"mean_charges_e": {"Cu": 0.56, "Ni": 0.53, "Sb": 1.15, "S": -0.75}, "charges_of_unlike_sites_e": {"S1": -0.78, "S2": -0.76, "S3": -0.71}, "mean_basin_volumes_Å3": {"Cu": 13.0, "Ni": 12.4, "Sb": 22.6, "S": 21.5}}, "structure": {"cell": {"a": 4.907, "b": 7.44, "c": 12.326}, "sites": [["Cu", "4a", 0.0201, 0.1209, 0.4366], ["Ni", "4a", 0.0081, 0.6291, 0.7488], ["Sb", "4a", 0.0458, 0.1275, 0.1331], ["S", "4a", 0.2146, 0.1253, 0.9094], ["S", "4a", 0.223, 0.6296, 0.9075], ["S", "4a", 0.2191, 0.3768, 0.7045]], "relaxed_in": "r²SCAN", "starting_structure": "a calculated one from the Materials Project"}, "ground_state": {"method": "r²SCAN", "program": "our DFT code", "energy_above_hull_meV_per_atom": 0, "magnetic_order": "none"}, "run_times": {"this_property": ["Our DFT code, r²SCAN single point with Bader charges (24 atoms, 108 k-points): 38 s on 16 vCPUs (AMD EPYC)."]}}